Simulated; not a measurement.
{"molecule": "HCOOH", "what": "The cross section and rate for the ionisation of formic acid by electrons, with its polarisability, in the gas", "formula": "CH2O2", "smiles": "OC=O", "about": "Each species is calculated as one molecule in vacuum, in its lowest form found. Molecules are chosen to fill series, and some have never been made.", "series": ["The ions of the acids RCOOH, in the gas"], "method": {"structure": "The lowest form found of the neutral, a singlet, from starts that the learned potential OrbMol-v2 proposed. It was relaxed in ωB97X-D3(BJ), in PySCF.", "cross_section": "The binary-encounter-Bethe (BEB) model of Kim and Rudd (Phys. Rev. A 50, 3954), a formula with no fitted constant, on the binding and kinetic energies of Hartree–Fock orbitals from PySCF 2.15.1. Those are in def2-TZVP. The level with the largest share (99%) of the orbital that ωB97X-D3(BJ)'s ion lacks is moved to ωB97M-V's vertical ionisation energy, as is any that lies above that, and the others keep Hartree–Fock's energies, which are often too deep. The rates depend strongly on those levels, so they're rougher than the peak. It's the total over all the ions that a collision gives, but leaves out excitation followed by autoionisation. Orbitals of like energies are listed together.", "on_G₀W₀'s_levels": "The same sum, on ωB97X-D3(BJ)'s orbitals in that basis, with their binding energies from PySCF's G₀W₀ (density-fitted, by analytic continuation), and with no level moved. Each estimates a band of the photoelectron spectrum, without spin–orbit coupling, though beyond about 20 eV a real band often breaks up into satellites. Levels that DFT puts deeper than 40 eV only keep DFT's energies, and are marked so. A level's make-up is Löwdin's, in the free atoms' orbitals.", "dipole_and_polarisability": "ωB97M-V without its VV10 term, in PySCF, with all electrons in x2c-TZVPPall and diffuse functions. The polarisability is the electronic part alone, from the dipole in small static fields."}, "checks_against_measurements": ["On 13 measured peak cross sections of main-group molecules (etchants, CO2 and halides of Si, Ga, Ge and Sn), BEB on Hartree–Fock's levels is off by a mean of 1.54 Å² (20.6%), and it misses the limits that were set beforehand (20% in values, 50% in their differences, and 85% of those with the right sign). Its mean signed error is -9.8%, and its largest is 3.71 Å². Its differences between related molecules are 38% off, and 10 of the 11 that are clearly not zero have the right sign. On those 13, BEB on G₀W₀'s levels is off by 22.7%, and misses the limits too. On 7 more (alcohols, oxides of nitrogen and C2H2), which are too few to judge, the two are off by 12.5% and 20.6%, or 16.1% and 19.5% with a rough value for SiMe4.", "The rates, and the cross sections away from the peak, aren't checked.", "On 240 measured photoelectron bands up to 20 eV, of 50 small closed-shell molecules with no metal (matched in order), G₀W₀ is off by a mean of 0.24 eV (1.6%) and at most 1.0 eV, which passes the limit of 3% that was set beforehand. On 58 measured first bands of closed shells, many with heavy atoms, G₀W₀ is off by a mean of 0.15 eV (1.3%) and at most 0.5 eV, which passes the limit of 3% that was set beforehand. Radicals' aren't checked.", "On 16 measured polarisabilities (of hydrides, halides, three metallocenes and OsO4), ωB97M-V is off by a mean of 0.31 Å³ (3.6%), which passes the limit of 6% that was set beforehand, as do its trends. Its mean signed error is -2.2%, and its largest is 0.93 Å³. Its differences between related molecules are 11% off, and 23 of the 23 that are clearly not zero have the right sign."], "vertical_ionisation_energy_eV": {"ωB97M-V": 11.44, "PBE0-D3(BJ)": 11.34, "r²SCAN-D4": 11.25, "B2GP-PLYP-D3(BJ)": 11.54, "CCSD(T)": 11.57}, "Hartree–Fock_orbitals_[binding_eV,kinetic_eV,electrons]": [[12.9, 62.2, 2, "moved to the ionisation energy"], [13.5, 60.4, 2], [16.5, 60.8, 2], [17.4, 50.2, 2], [19.4, 64.8, 2], [19.7, 48.0, 2], [24.4, 48.9, 2], [37.5, 77.1, 2], [40.2, 68.7, 2], [310.1, 436.1, 2], [560.4, 794.4, 4]], "BEB_cross_section_Å²": {"12 eV": 0.0342, "15 eV": 0.29, "20 eV": 0.963, "30 eV": 2.5, "50 eV": 4.11, "70 eV": 4.71, "100 eV": 4.9, "200 eV": 4.27, "500 eV": 2.69, "1000 eV": 1.68}, "its_peak": {"eV": 98, "Å²": 4.9}, "BEB_rate_coefficient_for_Maxwellian_electrons_m³_per_s": {"kT = 2 eV": {"value": 4.1e-17, "with_the_methods'_highest_and_lowest_ionisation_energies": [3.8e-17, 4.4e-17]}, "kT = 3 eV": {"value": 4.4e-16, "with_the_methods'_highest_and_lowest_ionisation_energies": [4.2e-16, 4.6e-16]}, "kT = 5 eV": {"value": 3.7e-15, "with_the_methods'_highest_and_lowest_ionisation_energies": [3.6e-15, 3.8e-15]}, "kT = 10 eV": {"value": 2.4e-14, "with_the_methods'_highest_and_lowest_ionisation_energies": [2.4e-14, 2.5e-14]}}, "on_G₀W₀'s_levels": {"G₀W₀_levels_[binding_eV,kinetic_eV,electrons,make-up]": [[11.6, 63.9, 2, "88% O 2p"], [12.7, 64.4, 2, "96% O 2p"], [15.1, 62.9, 2, "72% O 2p"], [16.1, 48.6, 2, "64% O 2p, 34% C 2p"], [17.4, 68.0, 2, "69% O 2p, 23% O 2s"], [18.3, 46.2, 2, "41% O 2p, 35% C 2p"], [22.5, 49.6, 2, "41% O 2p, 20% H 1s"], [32.3, 78.4, 2, "64% O 2s, 24% C 2p"], [34.8, 69.0, 2, "58% O 2s, 20% C 2s"], [283.5, 435.5, 2, "99% C 1s", "DFT's"], [523.8, 793.8, 4, "100% O 1s", "DFT's"]], "BEB_cross_section_Å²": {"12 eV": 0.0199, "15 eV": 0.312, "20 eV": 1.2, "30 eV": 2.89, "50 eV": 4.63, "70 eV": 5.25, "100 eV": 5.42, "200 eV": 4.67, "500 eV": 2.93, "1000 eV": 1.82}, "its_peak": {"eV": 95, "Å²": 5.42}, "BEB_rate_coefficient_for_Maxwellian_electrons_m³_per_s": {"kT = 2 eV": 4.5e-17, "kT = 3 eV": 5e-16, "kT = 5 eV": 4.3e-15, "kT = 10 eV": 2.8e-14}, "agreement": "Its first level, at 11.65 eV, is 2% above ωB97M-V's vertical ionisation energy. Its peak is 11% above that on Hartree–Fock's levels, and its rate at kT = 3 eV is 16% above theirs."}, "in_ωB97M-V": {"dipole_moment_D": 1.53, "mean_polarisability_Å³": 3.32}, "atoms_in_ωB97X-D3(BJ)_Å": "O 0.000 0.000 0.000; C -0.457 0.868 -0.916; O 0.128 1.845 -1.284; H 0.869 0.319 0.290; H -1.445 0.549 -1.275", "run_times": ["ωB97X-D3(BJ) relaxations of a neutral species, with its vibrations, and its single points in four functionals and with spin–orbit coupling, and its ions at that structure, its Hartree–Fock orbitals and its dipole in small fields, in PySCF (5 atoms): 80 s on 4 vCPUs (AMD EPYC).", "ωB97X-D3(BJ) single points of a neutral and its cation, with the neutral's Hartree–Fock orbitals and G0W0 levels, in PySCF (5 atoms): 13 s on 4 vCPUs (AMD EPYC)."]}